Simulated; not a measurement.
{"formula": "Sc4TiZn5", "space_group": "P4/mmm", "property": "a calculation that gave no result", "of": {"calculation": "magnetocrystalline anisotropy", "settings": {"functional": "r2SCAN", "self-consistent": false}}, "method": {"name": "magnetocrystalline anisotropy, for the crystal as relaxed in r²SCAN", "program": "dft"}, "notes": ["The remaining notes are on the crystal's structure and ground state.", "r²SCAN can give a metal moments that are too large, or that the real one lacks, and can choose the wrong order."], "structure": {"cell": {"a": 3.314, "c": 16.24}, "sites": [["Sc", "2g", 0, 0, 0.1908], ["Sc", "2g", 0, 0, 0.397], ["Ti", "1a", 0, 0, 0], ["Zn", "1d", 0.5, 0.5, 0.5], ["Zn", "2h", 0.5, 0.5, 0.0888], ["Zn", "2h", 0.5, 0.5, 0.2938]], "relaxed_in": "r²SCAN", "starting_structure": "a calculated one from the Alexandria database"}, "ground_state": {"method": "r²SCAN", "program": "dft", "energy_above_hull_meV_per_atom": 13, "magnetic_order": "antiferromagnetic"}, "notes_on_the_results": {"notes": ["The anisotropy is not settled, since the spins' response to spin–orbit coupling could not be solved."]}, "run_times": {"this_calculation": ["r²SCAN single point with force-theorem magnetic anisotropy, stopped by an error (20 atoms, 132 k-points, spin-polarised): 82 s on 16 vCPUs (AMD EPYC)."]}}